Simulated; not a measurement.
{"formula": "K2(O2)Cl", "space_group": "I4/mmm", "property": "electric field gradients and quadrupole couplings", "method": {"name": "r²SCAN", "program": "dft", "known_error": "In our tests on 74 crystals, none a known magnet or with a U, 83 quadrupole couplings lay typically 10% from the measured ones, but small ones can be far off, and in four salts with nearly degenerate d orbitals Fe's Mössbauer splittings were mostly 1.6 to 3 times too large."}, "notes": ["The gradients are for atoms at rest. Vzz is the tensor's principal value of largest size. A coupling is the size of eQVzz/h, for the isotope's tabulated quadrupole moment Q (Stone, IAEA, INDC(NDS)-0833, 2021).", "The gradients are those of the magnetic state, whose order, uneven filling of the orbitals or slight distortion can give a site a gradient or an asymmetry that the structure's symmetry forbids. Where it makes a site's atoms differ, the largest is given. An NQR line leaves out the hyperfine field of that order, which would split it.", "The remaining notes are on the crystal's structure and ground state.", "Where the moments lie on non-metals, the gap in r²SCAN can be far narrower than a hybrid functional's.", "r²SCAN can choose the wrong magnetic order, or give one to a crystal that really has none."], "caution": "The crystal's structure or ground state is in some doubt; see the notes after the results.", "structure": {"cell": {"a": 5.112, "c": 7.812}, "sites": [["K", "4d", 0, 0.5, 0.25], ["Cl", "2a", 0, 0, 0], ["O", "4e", 0, 0, 0.4146]], "relaxed_in": "r²SCAN", "starting_structure": "a calculated one from the Alexandria database"}, "values": {"sites": {"K": {"Vzz_1e21_V_per_m2": -0.41, "asymmetry": 0.49, "isotope": "39K", "quadrupole_coupling_size_MHz": 0.592, "highest_NQR_line_MHz": 0.308}, "Cl": {"Vzz_1e21_V_per_m2": -0.39, "asymmetry": 0.12, "Vzz_axis": "along c (towards a neighbouring O)", "isotope": "35Cl", "quadrupole_coupling_size_MHz": 0.764, "highest_NQR_line_MHz": 0.383}, "O": {"Vzz_1e21_V_per_m2": -25.6, "asymmetry": 0.8, "isotope": "17O", "quadrupole_coupling_size_MHz": 15.9, "highest_NQR_line_MHz": 4.33}}}, "ground_state": {"method": "r²SCAN", "program": "dft", "energy_above_hull_meV_per_atom": 43, "magnetic_order": "antiferromagnetic", "kind_of_order_is_decided_in_this_method": false}, "notes_on_the_results": {"notes": ["By Löwdin's projections, Cl's p orbital along the axis of Vzz holds 1.93 electrons, and the two across it 1.93 each on average. These counts move charge from anions to cations, so they compare only between sites with like neighbours, and to about 0.03 electron. In our tests an imbalance of under 0.2 electron followed the gradient poorly.", "The remaining notes are on the crystal's structure and ground state.", "The magnetic order is undecided, since the lowest states are too close to rank with confidence.", "The pattern of the opposed spins is in doubt, since the order that was lowest in rougher runs seems to lack a change of structure by which the ground state gained. The gap depends on the order: in r²SCAN and on the same k-points, another state, with a net moment of 1.0 μB per formula unit, has a gap that is 0.23 eV narrower.", "In its magnetic order, a distortion strains the crystal by up to 1.5%, which is averaged out in the structure that is given."]}, "run_times": {"this_property": ["r²SCAN single point with electric field gradients (10 atoms, 256 k-points, spin-polarised): 9 s on 16 vCPUs (Intel Xeon).", "r²SCAN single point (10 atoms, 256 k-points, spin-polarised): 12 s on 16 vCPUs (Intel Xeon).", "Together these used 5.6 vCPU-minutes."]}}